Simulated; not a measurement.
{"formula": "Ag2AuPS4", "space_group": "Fmm2", "property": "refractive index and optical absorption", "method": {"name": "r²SCAN by independent particles, moved to HSE06's gap, without excitons, local fields, phonons or spin–orbit coupling", "program": "dft", "known_error": "In our tests on 54 crystals with direct gaps over 1.2 eV, it missed the refractive index measured below the gap by 3% on average, while Abbe numbers were about a quarter too high, and absorption near the edge was often only half the measured."}, "notes": ["Local fields, which are strong in a molecule or a molecular ion, would lower the index most along its bonds, and can halve the birefringence. If p, d or f levels of Au form a band edge, spin–orbit coupling mixes them, which can shrink the spread between polarisations.", "The onsets share the error of HSE06's gap. In our tests on 80 compounds of Cu or Ag, HSE06 missed the measured gap by 0.35 eV on average, and was usually too narrow.", "The remaining notes are on the crystal's structure and ground state.", "r²SCAN puts Cu's and Ag's filled d levels too high, so such a compound's gap is typically 0.6 to 1.1 eV too narrow, and can close."], "values": {"refractive_index_at_long_wavelengths": 2.56, "electronic_permittivity": 6.57, "refractive_index_at_589_nm": 2.77, "refractive_index_at_589_nm_by_polarisation": {"along a": 2.92, "along b": 2.71, "along c": 2.69}, "birefringence_at_long_wavelengths": 0.159, "birefringence_at_589_nm": 0.223, "abbe_number": null, "onset_of_direct_absorption_at_1_per_μm_eV": 2.51, "onset_above_band_gap_eV": 0.39, "onset_of_direct_absorption_at_10_per_μm_eV": 3.14, "direct_absorption_at_589_nm_per_μm": 0, "efficiency_of_an_ideal_solar_cell_0.5_μm_thick_by_direct_absorption_percent": 9.9}, "structure": {"cell": {"a": 7.624, "b": 8.715, "c": 10.742}, "sites": [["Ag", "8b", 0.25, 0.25, 0], ["Au", "4a", 0, 0, 0.1752], ["P", "4a", 0, 0, 0.7515], ["S", "8c", 0, 0.2011, 0.8431], ["S", "8d", 0.2063, 0, 0.6175]], "relaxed_in": "r²SCAN", "starting_structure": "a calculated one from the Alexandria database"}, "ground_state": {"method": "r²SCAN", "program": "dft", "energy_above_hull_meV_per_atom": 59, "magnetic_order": "none"}, "notes_on_the_results": {"notes": ["Every transition is moved up by 0.70 eV, which makes the least direct gap 2.44 eV, as in HSE06. The band gap in HSE06 is 2.12 eV, and without phonons nothing is absorbed between the two.", "The transition across r²SCAN's least direct gap, at Γ, is allowed: its Kane energy 2|p|²/m is 1.95 eV, as a mean over polarisations (5.9 along a, 0.00 along b and 0.00 along c).", "Some polarisation reaches 1 per μm at 2.45 eV, and at 2.84 eV all of them do, a spread of 0.40 eV. By axis, it is first reached at 2.45 eV along a, 2.84 eV along b and 2.83 eV along c.", "Up to 9 eV, the mean ε₂, smoothed by 0.1 eV, has a peak of 9.4 at 4.7 eV.", "The mean index rises by 0.2346 from 656 to 486 nm, for an Abbe number of 7.6, which doesn't count, since the crystal absorbs at or near those wavelengths.", "Sunlight (AM1.5G) offers 12.2 mA/cm² above the band gap of 2.12 eV, of which a film 500 nm thick on a mirror, with no reflection at its front, absorbs 6.0 by direct transitions. With only the radiative loss of a perfect absorber with that gap, a film's efficiency would be 9.9%. With so indirect a gap a real film also absorbs with a phonon's help, as silicon does, and could be far more efficient."]}, "run_times": {"this_property": ["HSE06 single point with band energies (8 atoms, 105 k-points, bands at 5 k-points): 25 s on 16 vCPUs (AMD EPYC).", "r²SCAN single point with independent-particle optics (8 atoms, 96 k-points, 48-point k-mesh for the optics, 77 bands, k·p interpolation between the k-points): 37 s on 4 vCPUs (AMD EPYC).", "r²SCAN single point with independent-particle optics (8 atoms, 96 k-points, 1 k-point for the optics, 14 empty bands): 17 s on 4 vCPUs (AMD EPYC).", "Together these used 10 vCPU-minutes."]}}